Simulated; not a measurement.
{"formula": "BaV2TeO8", "space_group": "P2_1/c", "property": "point defect", "of": {"defect": "Sb on Te's site"}, "method": {"name": "r²SCAN supercell at one k-point, searched from several starting structures in PBEsol, corrected for its size, and set against HSE06's band edges", "program": "VASP 6.6.1, with our DFT code for the band edges and the permittivity, and pydefect 0.10.1 for the correction"}, "notes": ["Charges from +1 to −1 were calculated, in a supercell of 96 atoms whose images lie 11.2 Å apart. There, at one mean-value k-point, away from Γ, VASP relaxed nine defect structures with PBEsol, and then, with r²SCAN, the best at each charge that the defect held. A relaxation stops, often at its first step in the second functional, once it is predicted to gain under 4 meV more in the first or 8 meV in the second, and that gain is counted. One that runs out of steps may have up to 50 meV left. The size correction (after Kumagai and Oba) uses a static permittivity of 8 to 21 by axis.", "Only the nearest neighbours are listed, so longer bonds may be left out. In such a compound of V, HSE06's gap may be too wide as well as too narrow, and the levels' depths err with it. The edges' error also passes into the formation energies of charged states, and of those with a shallow or localised carrier.", "The remaining notes are on the crystal's structure and ground state.", "In our tests on thirteen oxides of pentavalent V, the gap in r²SCAN was from 13% narrower than the measured one to 30% wider, and more often wider."], "caution": "Some of these results are doubtful; see the notes after them.", "values": {"host_band_gap_eV": 3.88, "stable_charges": [1], "further_charges_may_be_stable": true, "transition_levels": [], "formation_energy_with_fermi_level_at_valence_band_top_eV": {"+1": -1.27}, "formation_energy_with_fermi_level_in_mid_gap_eV": 0.67}, "structure": {"cell": {"a": 9.675, "b": 5.625, "c": 14.302, "beta": 111.8}, "sites": [["Ba", "4e", 0.2533, 0.1867, 0.161], ["V", "4e", 0.0185, 0.1508, 0.3649], ["V", "4e", 0.494, 0.1595, 0.4124], ["Te", "4e", 0.2161, 0.6666, 0.4079], ["O", "4e", 0.0674, 0.1277, 0.2662], ["O", "4e", 0.0749, 0.6202, 0.937], ["O", "4e", 0.1043, 0.0994, 0.941], ["O", "4e", 0.1638, 0.6712, 0.1733], ["O", "4e", 0.3457, 0.6126, 0.5439], ["O", "4e", 0.3626, 0.1372, 0.8595], ["O", "4e", 0.3737, 0.543, 0.9543], ["O", "4e", 0.487, -0.0103, 0.6807]], "relaxed_in": "r²SCAN", "starting_structure": "a measured one from the Crystallography Open Database"}, "ground_state": {"method": "r²SCAN", "program": "our DFT code", "energy_above_hull_meV_per_atom": 3, "magnetic_order": "none"}, "notes_on_the_results": {"notes": ["Aligned by the mean electrostatic potential, HSE06's valence-band top lies 0.50 eV below r²SCAN's, and its conduction-band bottom 0.56 eV above r²SCAN's, whose gap is 2.82 eV with the supercell's settings. These values leave out spin–orbit coupling, which hardly changes the ground state's gap. Unless it is said below, a deep level stays put while those edges move, so its depth changes by that edge's shift.", "At a charge of −1, it has 4 O at 2.01 to 2.29 Å, where Te had 4 O at 1.91 to 2.16 Å. At a charge of +1, it has 6 O at 1.97 to 2.02 Å, where Te had 4 O at 1.91 to 2.16 Å, and lies 0.3 Å off the site, and one O atom has moved 1.1 Å towards the defect's site.", "These energies put the crystal 3 meV per atom above its competing phases of other formulas, which is within the functional's error, so it is taken as level with them, which narrows the chemical potentials' range or fixes them.", "The following capture's numbers are only for information, and aren't settled, since the energy of one of its two charges isn't. At a charge of 0 the defect can capture an electron from the conduction-band bottom, which frees 2.38 eV. The atoms then move, by 5.5 amu^½ Å in mass-weighted distance, and give 1.15 eV to phonons, so the emission peaks at 1.23 eV. Of that relaxation, 0.30 eV is the correction for the cell's size, mostly for the ions' polarisation beyond it. The motion and its forces are only those within the cell. By the forces that set off that motion, the phonons' mean energy is 59 meV, and so the Huang–Rhys factor is 20. That makes the band 0.61 eV wide at half its height in the cold, and 0.68 eV at 300 K. The two states' parabolas cross 0.33 eV up, which is the classical barrier to capture without light. Any error in HSE06's gap passes into these energies. This capture is at the level (0/−1), 1.50 eV above the valence-band top and 2.38 eV below the conduction-band bottom. That isn't among the levels above, since the state at a charge of 0 misses being stable by 0.47 eV where it comes nearest. In that state, with one unpaired electron and 45% of the atoms' spin on one Sb and one O, it has 5 O at 1.97 to 2.11 Å, where Te had 4 O at 1.91 to 2.16 Å.", "At a charge of −1, but for the move of the conduction-band bottom to HSE06's, electrons are bound hardly more deeply than in the perfect crystal, if at all, and may lie on the host. So that charge isn't counted. Whether a charge more negative than +1 is stable isn't known, since that turns on an energy that this method can't give.", "These numbers aren't settled, and are only for information. With the Fermi level at the valence-band top, the formation energy came out at 1.17 eV at a charge of 0 and 2.67 eV at −1. Counted from the valence-band top, the runs put the level (+1/−1) at 1.97 eV.", "O₂ is taken as no richer than at 1000 K and 1 bar, and all else is at 0 K. With the Fermi level less than 1.27 eV above the valence-band top its energy is below zero, so it would form until it had pushed the Fermi level back."], "on_the_method": {"known_error": "Twenty donors' levels were 0.15 eV from measured ones on average, but the seven deeper than 0.1 eV were 0.4 off and the worst 1.4; formation energies were 0.5 eV off for Schottky and Frenkel pairs, nearly all in halides, and a like calculation of neutral oxygen vacancies was 0.8 eV off."}}, "run_times": {"this_property": ["Our DFT code, r²SCAN single point (48 atoms, 12 k-points): 24 s on 4 vCPUs (AMD EPYC).", "Our DFT code, HSE06 single point with band energies (48 atoms, 12 k-points, bands at 1 k-point): 4.2 min on 32 vCPUs (AMD EPYC).", "Our DFT code, r²SCAN single point with band energies (48 atoms, 30 k-points, bands at 4 k-points): 15 s on 16 vCPUs (AMD EPYC).", "Our DFT code, r²SCAN DFPT Γ-point phonons, permittivity and Born charges with their ground state (48 atoms, 24 k-points, further k-points of its own for the field's response): 4.9 min on 16 vCPUs (AMD EPYC).", "pydefect, finite-size charge corrections, 10 runs: 2 to 3 s each on 4 vCPUs, summing to 26 s.", "Its runs, timed or not, include those on the perfect crystal, and any on an element, but not those behind its hull of competing phases."]}}